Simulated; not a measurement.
{"formula": "AcBeZrN3", "space_group": "P2_1/m", "property": "spin–orbit splittings at the band edges", "method": {"name": "r²SCAN with spin–orbit coupling", "program": "dft", "known_error": "In our tests on 11 semiconductors with no atom heavier than tellurium, r²SCAN's split-off energies were typically 5% under the measured ones (in Carrier and Wei, arXiv:cond-mat/0403409), while its gaps are usually too narrow, and its spin splittings have had only one test against measurement (Sakano et al., arXiv:1205.3005)."}, "notes": ["The bands, and so the gap, were made self-consistent with spin–orbit coupling, with no atom moved.", "The crystal has an inversion, which with time reversal keeps every level twofold, so no band's spins are split.", "Coordinates of k are in the reciprocal axes of the conventional cell."], "values": {"r²SCAN_gap_without_the_coupling_eV": 0.79, "r²SCAN_gap_with_the_coupling_eV": 0.8, "valence_top_at": "zone-boundary point k = (0, 0, 0.5)", "conduction_bottom_at": "Γ", "valence_spin_splitting_meV": 0, "valence_spin_splitting_coefficient_α_eV_Å": 0, "conduction_spin_splitting_meV": 0, "conduction_spin_splitting_coefficient_α_eV_Å": 0}, "structure": {"cell": {"a": 7.081, "b": 3.336, "c": 7.248, "beta": 106.39}, "sites": [["Be", "2e", 0.1052, 0.25, 0.0749], ["Ac", "2e", 0.7362, 0.25, 0.1997], ["Zr", "2e", 0.6656, 0.25, 0.6659], ["N", "2e", 0.337, 0.25, 0.547], ["N", "2e", 0.3547, 0.25, 0.1304], ["N", "2e", 0.9718, 0.25, 0.8408]], "relaxed_in": "r²SCAN", "starting_structure": "a calculated one from the Alexandria database"}, "ground_state": {"method": "r²SCAN", "program": "dft", "energy_above_hull_meV_per_atom": 0, "magnetic_order": "none"}, "notes_on_the_results": {"notes": ["Without the coupling, neither edge is a threefold level that lies clear of the other bands, so no split-off energy is given.", "The remaining notes are on the crystal's structure and ground state.", "At its size, the gap in r²SCAN is typically 20 to 40% too narrow, by our tests, and can be under half the real one."]}, "run_times": {"this_property": ["r²SCAN+SOC single point with band energies (12 atoms, 80 k-points, with a search for the band edges over many further k-points): 5.7 min on 16 vCPUs (Intel Xeon)."]}}